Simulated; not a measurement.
{"formula": "CrV3Se6", "space_group": "R3", "property": "band gap", "method": {"name": "HSE06, without phonons or spin–orbit coupling", "program": "dft", "known_error": "In our tests on 44 magnetic insulators of 3d metals, HSE06 missed the measured gap, mostly an edge of absorption, by 0.7 eV on average, and was usually too wide."}, "notes": ["The least direct gap is taken within one spin.", "HSE06's band edges were sought on its k-mesh, at points where the ground state's bands lie at or near their edges, and where its own levels pointed to a narrower gap. So a place that symmetry doesn't fix is usually taken from those bands, and is only rough.", "HSE06 can open a false gap in a magnetic chalcogenide, pnictide or intermetallic compound of V, Cr, Fe, Co or Ni that is really a metal, or make a real gap far too wide: in one of our tests three times the measured one.", "Coordinates of k are in the reciprocal axes of the conventional cell.", "The remaining notes are on the crystal's structure and ground state.", "Without a U, r²SCAN can turn an insulating sulfide or selenide with moments into a metal, as r²SCAN did GaV₄S₈ in our tests, though most such metals had no gap in HSE06 either.", "r²SCAN can give a metal moments that are too large, or that the real one lacks, and can choose the wrong order."], "caution": "The crystal's structure or ground state is in some doubt; see the notes after the results.", "structure": {"cell": {"a": 6.403, "c": 17.006}, "sites": [["Cr", "3a", 0, 0, 0], ["V", "3a", 0, 0, 0.18], ["V", "3a", 0, 0, 0.5029], ["V", "3a", 0, 0, 0.6815], ["Se", "9b", 0.0133, 0.3439, 0.2608], ["Se", "9b", 0.0132, 0.6685, 0.7601]], "relaxed_in": "r²SCAN", "starting_structure": "a calculated one from the Alexandria database"}, "values": {"band_gap_eV": 0.14, "gap_type": "between opposite spins", "valence_top_at": "Γ", "conduction_bottom_at": "near k = (0.06, 0.21, 0)", "least_direct_gap_eV": 0.23, "least_direct_gap_at": "near k = (0.02, 0.21, 0)"}, "ground_state": {"method": "r²SCAN", "program": "dft", "energy_above_hull_meV_per_atom": 53, "band_gap_eV": 0.0, "magnetic_order": "ferromagnetic"}, "notes_on_the_results": {"notes": ["The valence top is in the minority spin, and the conduction bottom in the other.", "At their nearest, the two edges' k-points lie 0.28 Å⁻¹ apart.", "The remaining notes are on the crystal's structure and ground state.", "The V ions lie on a symmetry axis and, by a rough count from the net moment, may have their d level partly filled, and no run started from a Jahn–Teller distortion that alternates from ion to ion. So r²SCAN could have missed a gap that needs such a distortion, or an order of the orbitals or charges."]}, "run_times": {"this_property": ["HSE06 single point with band energies, 4 runs (10 atoms, 98 k-points, spin-polarised): from 1.8 min to 3.8 min (both of those: bands at 8 k-points) on 16 vCPUs, summing to 12 min.", "PBEsol+U single point, 6 runs (10 atoms, 16 k-points, spin-polarised): 6 to 13 s each on 4 vCPUs (AMD EPYC), summing to 65 s.", "PBEsol+U search for the lowest filling of the orbitals (10 atoms, 16 k-points, spin-polarised, light settings): 1.9 min on 4 vCPUs (AMD EPYC).", "Together these used 3.3 vCPU-hours."]}}